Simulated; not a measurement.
{"formula": "TiRhZn", "space_group": "P4mm", "property": "relaxed structure and formation energy", "method": {"name": "r²SCAN", "program": "dft", "known_error": "On alloys and other crystals with few anions or none in our tests, it missed measured formation enthalpies by 0.05 eV per atom and volumes by 1.5% on average. Its competing phases and elements may have used any of our builds. Put on one zero, their energies agreed within 0.13 meV per atom in nine of ten, but about one magnetic run in fifty ended in another state."}, "notes": ["A learned potential took the relaxation's first steps, and DFT finished it. No distortion of lower symmetry was looked for, except any that an order of spins or orbitals brings, so the crystal may be unstable against one.", "The hull is built from a list of measured and predicted phases of these elements, in the same method. Most of those were relaxed by a learned potential and then loosely by DFT, which in a few left the potential's cell as it was.", "In our tests the cohesive energies of 22 transition metals missed by 0.4 eV per atom on average, and a compound carries its elements' errors in proportion.", "The states at the Fermi level are averaged over about 0.1 eV.", "A label such as Ti1 counts that element's sites, in the structure's order.", "The formation energy is relative to ω-Ti (lower in r²SCAN than its usual form), fcc Rh and hcp Zn.", "r²SCAN can give a metal moments that are too large, or that the real one lacks, and can choose the wrong order."], "caution": "Some of these results are doubtful; see the notes after them.", "structure": {"cell": {"a": 2.984, "c": 9.813}, "sites": [["Ti", "1a", 0, 0, 0], ["Ti", "1a", 0, 0, 0.3414], ["Rh", "1b", 0.5, 0.5, 0.1616], ["Rh", "1b", 0.5, 0.5, 0.8495], ["Zn", "1a", 0, 0, 0.686], ["Zn", "1b", 0.5, 0.5, 0.5291]], "relaxed_in": "r²SCAN", "before_relaxation": {"source": "a calculated one from the Alexandria database", "space_group": "P4mm", "cell": {"a": 3.001, "c": 9.935}, "sites": [["Ti", "1a", 0, 0, 0], ["Ti", "1a", 0, 0, 0.3373], ["Rh", "1b", 0.5, 0.5, 0.1636], ["Rh", "1b", 0.5, 0.5, 0.8493], ["Zn", "1a", 0, 0, 0.6838], ["Zn", "1b", 0.5, 0.5, 0.522]]}}, "values": {"formation_energy_eV_per_atom": -0.584, "energy_above_hull_meV_per_atom": 83, "cohesive_energy_eV_per_atom": 4.45, "band_gap_eV": 0.0, "states_at_fermi_level_per_eV_per_atom": 0.28, "unenhanced_sommerfeld_coefficient_mJ_per_K2_per_mol_of_atoms": 0.65, "density_g_per_cm3": 8.22, "volume_Å3_per_atom": 14.56, "magnetic_order": "antiferromagnetic", "kind_of_order_is_decided_in_this_method": false, "net_moment_μB_per_formula_unit": 0.0, "dimensions_of_bonding": 3, "is_polar": true, "nearest_neighbours_Å": {"Ti–Rh": 2.58, "Zn–Zn": 2.61}, "neighbours": {"Ti1": "8 Rh (4 at 2.58 and 4 at 2.64 Å), 5 Ti (4 at 2.98 and 1 at 3.35 Å) and 1 Zn at 3.08 Å", "Ti2": "4 Rh at 2.75 Å, 4 Zn at 2.80 Å and 5 Ti (4 at 2.98 and 1 at 3.35 Å)", "Rh1": "8 Ti (4 at 2.64 and 4 at 2.75 Å) and 5 Rh (4 at 2.98 and 1 at 3.06 Å)", "Rh2": "4 Ti at 2.58 Å, 4 Zn at 2.65 Å and 5 Rh (4 at 2.98 and 1 at 3.06 Å)", "Zn1": "8 Zn (4 at 2.61 and 4 at 2.98 Å), 4 Rh at 2.65 Å and 1 Ti at 3.08 Å", "Zn2": "8 Zn (4 at 2.61 and 4 at 2.98 Å) and 4 Ti at 2.80 Å"}, "lowest_mixture_of_other_formulas": [{"formula": "TiRh2Zn", "space_group": "Fm-3m", "share_of_atoms": 0.571, "formation_energy_eV_per_atom": -0.856, "structure_is_from": "the Materials Project"}, {"formula": "TiZn2", "space_group": "P6_3/mmc", "share_of_atoms": 0.286, "formation_energy_eV_per_atom": -0.29, "structure_is_from": "the Materials Project"}, {"formula": "Ti2Rh", "space_group": "I4/mmm", "share_of_atoms": 0.143, "formation_energy_eV_per_atom": -0.667, "structure_is_from": "the Materials Project"}], "energy_above_that_mixture_meV_per_atom": 83}, "notes_on_the_results": {"notes": ["Another structure of this formula, one from OQMD in space group P-3m1, lies 57 meV per atom below the crystal. That structure has a formation energy of −0.641 eV per atom and 14.4 Å³ per atom, and is listed with 6 atoms in its primitive cell. On its own mesh of k-points, that structure's gap is zero in r²SCAN.", "The magnetic order is undecided, since the lowest states are too close to rank with confidence.", "Its electrons could fill whole bands, but these overlap the next by at least 0.91 eV."]}, "run_times": {"relaxation_and_ground_state": ["The learned potential PET-MAD, first guess at the structure, which DFT may not use (6 atoms): 7 s on 4 vCPUs (AMD EPYC).", "r²SCAN single point, 8 runs: from 12 s (6 atoms, 484 k-points, light settings) to 46 s (6 atoms, 1,152 k-points, spin-polarised) on 4 vCPUs (Intel Xeon), summing to 3.8 min.", "r²SCAN single point, 6 runs (spin-polarised): from 14 s (12 atoms, 256 k-points, light settings) to 59 s (24 atoms, 128 k-points, light settings) on 16 vCPUs (Intel Xeon), summing to 3.5 min.", "r²SCAN relaxation (6 atoms, 432 k-points, spin-polarised, 6 steps): 15 s on 16 vCPUs (Intel Xeon).", "r²SCAN single point, 2 runs (12 atoms, 256 k-points, spin-polarised, light settings): 2.3 to 2.6 min each on 4 vCPUs (Intel Xeon).", "r²SCAN single point with band energies (12 atoms, 576 k-points, bands at 147 k-points, spin-polarised): 43 s on 16 vCPUs (Intel Xeon).", "Together these used 1.8 vCPU-hours."]}}